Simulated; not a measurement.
{"formula": "MgO", "space_group": "P6_3/mmc", "property": "band gap under pressure", "method": {"name": "r²SCAN, from cells of slightly less and more volume with the shape and atoms relaxed, at 0 K", "program": "dft", "known_error": "In our tests of r²SCAN on nine mostly stiff crystals without moments, the gap's dE/d ln V was on average 1.0 eV from the measured one and its dE/dP 7 meV per GPa, though a soft crystal's error per GPa can be many times that."}, "notes": ["The remaining notes are on the crystal's structure and ground state.", "The gap in r²SCAN is typically 20 to 30% too narrow, by our tests."], "values": {"gap_slope_with_pressure_meV_per_GPa": 55.0, "gap_slope_with_log_volume_eV": -9.08, "least_direct_gap_slope_with_log_volume_eV": -9.09, "hydrostatic_bulk_modulus_GPa": 165}, "measured": ["Measured on MgO (halite, Fm-3m): bulk modulus 162 GPa.", "Measured on MgO (Fm-3m): bulk modulus 167 GPa (room temperature or extrapolated to static limit).", "Measured on MgO (NaCl-type cubic, Fm-3m): bulk modulus 160 GPa (powder, 300 K, synchrotron XRD in diamond-anvil cell)."], "structure": {"cell": {"a": 2.965, "c": 29.46}, "sites": [["Mg", "2a", 0, 0, 0], ["Mg", "2b", 0, 0, 0.25], ["Mg", "4f", "1/3", "2/3", 0.0825], ["Mg", "4f", "1/3", "2/3", 0.6649], ["O", "4e", 0, 0, 0.1237], ["O", "4f", "1/3", "2/3", 0.2061], ["O", "4f", "1/3", "2/3", 0.5412]], "relaxed_in": "r²SCAN", "starting_structure": "a calculated one from the Alexandria database"}, "ground_state": {"method": "r²SCAN", "program": "dft", "energy_above_hull_meV_per_atom": 44, "band_gap_eV": 5.17, "magnetic_order": "none"}, "notes_on_the_results": {"notes": ["With 2% less and more volume (steps of 0.02 in ln V), and the shape and atoms relaxed, the pressure changes by +3.44 and −3.17 GPa, which is a bulk modulus of 165 GPa. Each 1% of volume changes a by 0.34% and c by 0.32%.", "The r²SCAN gap changes by +183 meV when squeezed and by −180 meV when stretched, so dE/d ln V is −9.08 eV and dE/dP is 55.0 meV per GPa.", "The gap stays direct, so the least direct gap has nearly the same slope.", "The remaining notes are on the crystal's structure and ground state.", "The crystal lies 44 meV per atom above another structure of this formula, a measured one (COD 9006768) in space group Fm-3m."]}, "run_times": {"this_property": ["r²SCAN relaxation in a fixed cell, 5 runs (24 atoms, 338 k-points): from 10 s (1 step) to 14 s (3 steps) on 16 vCPUs (AMD EPYC), summing to 58 s.", "r²SCAN single point with band energies, 3 runs (24 atoms, 64 k-points, bands at 24 k-points): 12 to 13 s each on 4 vCPUs (AMD EPYC), summing to 38 s.", "Together these used 18 vCPU-minutes."]}}